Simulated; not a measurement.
{"formula": "Ca10O(PO4)6", "space_group": "P-6", "property": "band gap", "method": {"name": "HSE06, without phonons or spin–orbit coupling, but for the values that name the coupling", "program": "dft"}, "values": {"band_gap_eV": 4.42, "gap_type": "direct", "valence_top_at": "Γ", "conduction_bottom_at": "Γ", "least_direct_gap_eV": 4.42, "band_gap_with_spin_orbit_eV": 4.42}, "structure": {"cell": {"a": 9.463, "c": 6.844}, "sites": [["Ca", "2g", 0, 0, 0.2443], ["Ca", "2h", "1/3", "2/3", 0.247], ["Ca", "3j", 0.4413, 0.103, 0], ["Ca", "3k", 0.3953, 0.3407, 0.5], ["P", "3j", 0.0794, 0.7143, 0], ["P", "3k", 0.0226, 0.3029, 0.5], ["O", "1e", "2/3", "1/3", 0], ["O", "3j", 0.0099, 0.83, 0], ["O", "3j", 0.1918, 0.4595, 0], ["O", "3k", 0.0906, 0.8836, 0.5], ["O", "3k", 0.1459, 0.4875, 0.5], ["O", "6l", 0.0242, 0.6049, 0.1831], ["O", "6l", 0.3405, 0.0911, 0.3213]], "relaxed_in": "r²SCAN", "starting_structure": "a calculated one from the Materials Project"}, "ground_state": {"method": "r²SCAN", "program": "dft", "energy_above_hull_meV_per_atom": 3, "band_gap_eV": 3.49, "magnetic_order": "none"}, "notes_on_the_results": {"notes": ["The valence bands are as high at K, to within 0.01 eV.", "Spin–orbit coupling doesn't change the gap in r²SCAN on this structure, and so is taken not to change HSE06's."], "on_the_method": {"known_error": "In our tests on crystals other than halides to which it gave 4 to 6 eV, HSE06 missed 14 measured band gaps by 0.4 eV on average, nearly always too narrow, and 28 edges of absorption by as much, either way."}}, "run_times": {"this_property": ["HSE06 single point with band energies (41 atoms, 12 k-points, bands at 1 k-point): 43 s on 16 vCPUs (AMD EPYC).", "r²SCAN+SOC single point with band energies (41 atoms, 36 k-points, with a search for the band edges over many further k-points): 1.9 min on 16 vCPUs (AMD EPYC).", "Together these used 43 vCPU-minutes.", "Of these, the runs added for a study of the band edges with spin–orbit coupling (methods run: r²SCAN+SOC) used 31 vCPU-minutes.", "A calculation may also rest on runs that weren't added for it."]}}